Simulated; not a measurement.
{"formula": "Ba7SnBi2O2", "space_group": "I4/mmm", "property": "surface energy and work function", "of": {"face": "(1 0 1)", "terminations": ["half a plane of BaO, with Ba at 0.50 Å beneath it as cut", "half a plane of BaO, with Ba at 0.55 Å beneath it as cut"]}, "method": {"name": "r²SCAN+rVV10 on a slab", "program": "dft", "known_error": "In our r²SCAN tests, work functions were 0.2 eV too low on average and up to 0.7 (37 faces of 16 crystals), and five elements' mean surface energies within 21% of measurement; compounds' are untested."}, "notes": ["The surface stress is rough: in our test on one face of a metal, it went from 0.8 to 1.9 N/m with the mesh and the thickness.", "The cut leaves half of one plane on each side, and a face that ends in a whole plane can have very different values.", "The slab's two sides differ, so its energy and stress are their means, and any pair of numbers is in the order of the terminations.", "The slab is bare and stoichiometric. A learned potential (PET-OMat) chose its cut and starting positions, from which r²SCAN+rVV10 relaxed it, with its middle held. A reconstruction may have been missed, and no other thickness was tried.", "The values leave out spin–orbit coupling.", "The remaining notes are on the crystal's structure and ground state.", "Without spin–orbit coupling, the gap in r²SCAN+rVV10 of a compound of Pb, Bi or Po can be far wider than the real one, as it is in PbTe and Bi₂Te₃."], "values": {"mean_surface_energy_J_per_m2": 0.69, "work_function_eV": [2.09, 2.35], "mean_tensile_surface_stress_averaged_over_directions_N_per_m": 0.5, "outer_atoms_move_out_from_slab_middle_A": [{"O": -0.12, "Ba": 0.11}, {"O": -0.26, "Ba": -0.07}]}, "structure": {"cell": {"a": 5.357, "c": 29.175}, "sites": [["Ba", "2a", 0, 0, 0], ["Ba", "4e", 0, 0, 0.1987], ["Ba", "8g", 0, 0.5, 0.0937], ["Sn", "2b", 0, 0, 0.5], ["Bi", "4e", 0, 0, 0.3204], ["O", "4e", 0, 0, 0.0955]], "relaxed_in": "r²SCAN+rVV10", "starting_structure": "a calculated one from the Alexandria database", "slab": {"atoms": 48, "thickness_A": 10.5, "surface_cell": {"a": 5.36, "b": 29.66, "gamma": 90.0}}}, "ground_state": {"method": "r²SCAN+rVV10", "program": "dft", "energy_above_hull_meV_per_atom": 6, "magnetic_order": "none"}, "notes_on_the_results": {"notes": ["The cut breaks 7.6 Ba–Bi (3.67 to 3.83 Å), 5.0 Ba–Sn (3.79 to 3.83 Å) and 3.8 Ba–O (2.68 to 3.01 Å) bonds per nm², for the two new faces together.", "Another cut of this face gives 0.68 J/m², as the mean of its two sides.", "Another cut of this face gives 0.68 J/m²."]}, "run_times": {"this_property": ["The learned potential PET-OMat, first guess at the structure, which DFT may not use (12 atoms): 10 s on 4 vCPUs (AMD EPYC).", "The learned potential PET-OMat, screening and relaxations of candidate slabs, 3 runs (at most 112 atoms): from 94 s (1 face) to 5.5 min (14 faces) on 16 vCPUs, summing to 9.5 min.", "r²SCAN+rVV10 relaxation in a fixed cell, 6 runs (cell with vacuum): from 8 s (12 atoms, 49 k-points, 5 steps) to 3.6 min (72 atoms, 12 k-points, 8 steps) on 16 vCPUs (AMD EPYC), summing to 12 min.", "r²SCAN+rVV10 single point, 12 runs: from 9 s (12 atoms, 121 k-points, cell with vacuum) to 3.3 min (72 atoms, 24 k-points, cell with vacuum) on 16 vCPUs (AMD EPYC), summing to 16 min.", "r²SCAN+rVV10 single point with band energies, 2 runs (cell with vacuum): 21 s (12 atoms, 121 k-points, bands at 17 k-points) and 7.0 min (48 atoms, 24 k-points, bands at 14 k-points) on 16 vCPUs (Intel Xeon).", "Together these used 12 vCPU-hours.", "These runs were for 6 cuts of its faces together."]}}